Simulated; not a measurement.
{"formula": "AuCl3", "space_group": "P2_1/c", "property": "relaxed structure and ground state", "method": {"name": "r²SCANh", "program": "dft", "in_general": "The crystal is relaxed with density functional theory in a plane-wave PAW code, using r²SCANh, a hybrid of r²SCAN with a tenth of exact exchange, with spin. DFT starts from a learned potential's guess (PET-MAD or PET-OMat) where that lies near the starting structure, and from the starting structure too where the guess goes far. A few collinear magnetic orders are tried wherever a moment survives, and the relaxation keeps the starting symmetry unless such an order lowers it. All this is at 0 K, for perfectly ordered crystals, without zero-point energy, spin–orbit coupling, a Hubbard U or long-range dispersion forces. Here r²SCAN relaxes each crystal first and searches its magnetic orders. r²SCANh then relaxes it again on a coarser k-mesh, and its energy is corrected to the usual mesh by the change that r²SCAN shows between the two. That leaves an error of about 2 meV per atom in an insulator, and up to 20 in a metal. Where both functionals give a crystal no moments and a gap of over 0.15 eV, and r²SCAN shows that the coarser mesh displaces its structure, that is corrected in the same way."}, "structure": {"cell": {"a": 6.733, "b": 11.158, "c": 6.568, "beta": 113.9}, "sites": [["Au", "4e", 0.0431, 0.0861, 0.2326], ["Cl", "4e", 0.1753, 0.6591, 0.1111], ["Cl", "4e", 0.2537, 0.0043, 0.0566], ["Cl", "4e", 0.3362, 0.1676, 0.5051]], "relaxed_in": "r²SCANh", "starting_structure": "a measured one from the Crystallography Open Database", "before_relaxation": {"space_group": "P2_1/c", "cell": {"a": 6.57, "b": 11.04, "c": 6.44, "beta": 113.3}, "sites": [["Au", "4e", 0.0415, 0.0868, 0.2337], ["Cl", "4e", 0.18, 0.662, 0.105], ["Cl", "4e", 0.258, 0.003, 0.059], ["Cl", "4e", 0.335, 0.169, 0.509]]}}, "values": {"volume_Å3_per_atom": 28.2, "density_g_per_cm3": 4.47, "formation_energy_eV_per_atom": -0.401, "band_gap_eV": 2.28, "least_direct_gap_eV": 2.38, "magnetic_order": "none"}, "measured": ["Measured at an unlisted temperature: a = 6.570 Å, b = 11.040 Å, c = 6.440 Å and β = 113.30° (Clark et al., Acta Crystallographica, 1958; COD 2310075). The relaxed volume is 5.2% larger. In the measured cell, the relaxed fractional coordinates put every atom within 0.07 Å of its measured place."], "notes_on_the_results": {"notes": ["Relaxed AuCl₃: space group P2_1/c, 16 atoms in the primitive cell, 28.20 Å³ per atom, 4.47 g/cm³", "Neighbours: Au has 4 Cl (1 at 2.25, 1 at 2.26 and 2 at 2.35 Å) [AuCl₄ square, angles 85 to 92°]. Cl1 has 1 Au at 2.26 Å. Cl2 has 2 Au at 2.35 Å (95° apart). Cl3 has 1 Au at 2.25 Å. The shortest Au–Au distance is 3.45 Å.", "The strongest bonds, judged by their lengths, form separate Au₂Cl₆ groups, and the shortest contact between those is Au–Cl at 3.56 Å.", "DFT ends in this structure both from the starting structure and from a learned potential's guess. Those two relaxations were in r²SCAN, from whose result r²SCANh went on.", "Formation energy: −0.401 eV per atom, from fcc Au (space group Fm-3m) and Cl₂ molecules.", "Magnetism: no moments.", "r²SCAN had relaxed the crystal to 28.00 Å³ per atom.", "Band gap (r²SCANh): 2.28 eV, indirect, from the zone-boundary point k = (0.5, 0, 0) to a point near k = (0.55, 0, −0.45). The least direct gap is 2.38 eV, at a point near k = (0.58, 0, −0.25). On this structure r²SCAN's gap is 1.53 eV, and its least direct gap is 1.62 eV. Here k is in the reciprocal axes of the conventional cell."]}, "run_times": {"this_calculation": ["r²SCAN single point, 3 runs (16 atoms): from 7 s (12 k-points) to 17 s (24 k-points, spin-polarised) on 4 vCPUs (AMD EPYC), summing to 40 s.", "r²SCAN single point (16 atoms, 90 k-points): 13 s on 16 vCPUs (Intel Xeon).", "r²SCAN relaxation, 4 runs (16 atoms): from 5 s (18 k-points, 4 steps) to 41 s (90 k-points, 2 steps) on 16 vCPUs, summing to 67 s.", "r²SCANh relaxation (16 atoms, 12 k-points, 7 steps): 48 s on 16 vCPUs (Intel Xeon).", "r²SCAN single point with band energies, 2 runs (16 atoms, 20 k-points): 6 s (bands at 26 k-points) and 9 s (bands at 84 k-points) on 16 vCPUs (AMD EPYC).", "r²SCAN single point with band energies (16 atoms, 20 k-points, bands at 10 k-points): 10 s on 4 vCPUs (AMD EPYC).", "r²SCANh single point with band energies (16 atoms, 20 k-points, bands at 4 k-points): 23 s on 16 vCPUs (AMD EPYC).", "Together these used 48 vCPU-minutes."]}}